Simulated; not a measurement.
{"formula": "Ba3Nb2O7", "space_group": "I4/mmm", "property": "Bader charges", "method": {"name": "r²SCAN, with Bader's analysis of the density", "program": "our DFT code", "known_error": "In our tests on over 100 crystals, our DFT code's and VASP's mean charges of an element differed by 0.01 e in the median, and by about 0.3 e at most, in perchlorates, where our DFT code's match a calculation with all the electrons."}, "notes": ["Sites are numbered by element in the order of the structure's list, and are given only where an element's atoms differ by 0.05 e or more.", "A Bader charge is not an oxidation state: in a salt it's usually smaller, and in an alloy it also counts how the atoms share the space.", "Our own script averages the atoms' charges, and gives any maximum of the density on a bond between two like atoms of a non-metal or metalloid to those atoms.", "Electrons between the atoms, as in an electride, count as an atom's unless the density has a maximum there."], "structure": {"cell": {"a": 4.093, "c": 21.657}, "sites": [["Ba", "2a", 0, 0, 0], ["Ba", "4e", 0, 0, 0.1857], ["Nb", "4e", 0, 0, 0.405], ["O", "2b", 0, 0, 0.5], ["O", "4e", 0, 0, 0.3095], ["O", "8g", 0, 0.5, 0.095]], "relaxed_in": "r²SCAN", "starting_structure": "a calculated one, made by putting other elements into a structure from the Materials Project or the Crystallography Open Database and relaxing it with the learned potential PET-OMat"}, "values": {"mean_charges_e": {"Ba": 1.54, "Nb": 2.46, "O": -1.36}, "charges_of_unlike_sites_e": {"O1": -1.35, "O2": -1.4, "O3": -1.35}, "mean_basin_volumes_Å3": {"Ba": 22.8, "Nb": 9.9, "O": 13.3}}, "ground_state": {"method": "r²SCAN", "program": "our DFT code", "energy_above_hull_meV_per_atom": 0, "magnetic_order": "none"}, "run_times": {"this_property": ["Our DFT code, r²SCAN single point with Bader charges (12 atoms, 576 k-points): 21 s on 4 vCPUs (AMD EPYC)."]}}